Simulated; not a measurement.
{"formula": "Rh3Pd2Pt4", "space_group": "C2/m", "property": "magnetic ground state among collinear orders", "method": {"name": "r²SCAN", "program": "dft", "known_error": "On metals with no moment on V to Ni or in an f shell in our tests, it told rightly whether a magnet has a net moment or is an antiferromagnet in 4 of 7, gave moments to 7 of 18 that have no magnetic order, and made weak magnets' moments several times too large. Its competing phases and elements may have used any of our builds. Put on one zero, their energies agreed within 0.13 meV per atom in nine of ten, but about one magnetic run in fifty ended in another state."}, "notes": ["The moments are spins alone, and a site's is that within a sphere whose radius is about 0.4 of its atom's shortest bond.", "A label such as Rh1 counts that element's sites, in the structure's order.", "The values with spin–orbit coupling rest on a further run, with no atom moved and the spins started along c. All the others leave it out.", "The magnetic orders were compared without spin–orbit coupling, which is strong on Rh, and can change which is lowest.", "r²SCAN can give a metal moments that are too large, or that the real one lacks, and can choose the wrong order."], "caution": "Some of these results are doubtful; see the notes after them.", "structure": {"cell": {"a": 11.71, "b": 3.896, "c": 6.153, "beta": 108.4}, "sites": [["Rh", "2a", 0, 0, 0], ["Rh", "4i", 0.1095, 0, 0.6651], ["Pd", "4i", 0.3349, 0, 0.9988], ["Pt", "4i", 0.2231, 0, 0.3328], ["Pt", "4i", 0.4466, 0, 0.6664]], "relaxed_in": "r²SCAN", "starting_structure": "a calculated one from the Alexandria database"}, "values": {"magnetic_order": "ferromagnetic", "kind_of_order_is_decided_in_this_method": true, "net_moment_μB_per_formula_unit": 5.51, "magnetisation_T": 0.48, "site_moments_μB": {"Rh1": 1.07, "Rh2": 1.01, "Pd": 0.45, "Pt1": 0.43, "Pt2": 0.43}, "spin_polarisation_at_fermi_level_percent": -1, "with_spin_orbit": {"sizes_of_spin_moments_μB": {"Rh": 0.91, "Pd": 0.4, "Pt": 0.35}, "net_spin_moment_μB_per_formula_unit": 4.77}, "without_it_on_the_same_k_points": {"sizes_of_spin_moments_μB": {"Rh": 0.99, "Pd": 0.44, "Pt": 0.41}, "net_spin_moment_μB_per_formula_unit": 5.3}, "list_of_orders": [{"order": "parallel spins", "energy_meV_per_magnetic_atom": 0}, {"order": "spins opposed in none of the Rh2–Rh2 pairs at 2.72 Å, all of the Pd–Rh2 pairs at 2.79 Å, none of the Rh1–Rh1 pairs at 3.90 Å and none at 6.15 Å (0.6 μB on Rh, 0.2 μB on Pd and 0.2 μB on only half of the Pt)", "energy_meV_per_magnetic_atom": 42}, {"order": "spins opposed in all of the Rh2–Rh2 pairs at 2.72 Å, none of the Pd–Rh2 pairs at 2.79 Å, none of the Rh1–Rh1 pairs at 3.90 Å and all at 6.15 Å (0.4 to 0.8 μB on Rh, 0.3 μB on Pd and 0.1 μB on Pt)", "energy_meV_per_magnetic_atom": 43}]}, "ground_state": {"method": "r²SCAN", "program": "dft", "energy_above_hull_meV_per_atom": 31}, "notes_on_the_results": {"notes": ["By their coarse meshes of k-points, the list's energies can be several meV off.", "The polarisation is averaged over about 0.1 eV, and is negative since it favours the minority spin.", "This is the lowest state found from 42 collinear starts. The list's distances and energies, per Rh, are from rougher runs with fewer k-points, on the structure relaxed from parallel spins. With the two compared states relaxed and with the full k-points, the best other state lies 36 meV per Rh higher. The list leaves out further states, from +45 up."]}}